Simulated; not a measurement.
{"property": "migration barrier, by several methods", "host": "BeO", "host_structure": "wurtzite", "defect": "interstitial Ti", "charge": 2, "unpaired_electrons": 2, "definition": "The highest point of the lowest path that was found on which the guest can travel without end in at least one direction, counted from the defect's lowest form (a form is a relaxed local minimum), at a fixed charge and spin. As for diffusion in equilibrium, the path needn't pass through that form, though a guest that starts there has to get out of it first. The guest may take a host atom's site while that atom stays beside it (within 3.3 Å for the lowest form, unless the path has a lower one, and about 4.6 Å on the way, or 0.3 Å more in the larger cell). It leaves out the energy to form the defect, and any trapping at others. That path is r²SCAN's, for travel within the (0 0 1) plane. A rough first look in r²SCAN tried the charges +4, +3 and +2. This one was taken as the lowest of those over part of the gap. It needn't be the stable one at a given Fermi level.", "in_every_method": "The structures are r²SCAN's, in fixed supercells on the host's r²SCAN lattice, and the other methods' values are at those. A method shares the doubts of those that it builds on. There is no zero-point, thermal or spin–orbit term, and the two functionals have no added dispersion term. The number of unpaired electrons is held. A charged cell has a uniform background, and no correction, which would nearly cancel in a barrier.", "check_against_measurements": "The only measured barriers of interstitials in oxides were of H, Li and He in TiO₂, SnO₂ and In₂O₃. The methods agreed far better with each other than with those. The search can miss a lower form or path, which no later method would mend, and a measured barrier can include trapping or be along a harder direction.", "methods": [{"method": "r²SCAN", "program": "dft", "how": "Plane-wave PAW DFT, on the host's r²SCAN lattice, with the supercell fixed and all atoms free. Forms were relaxed from many starts and joined by climbing-image elastic bands, in r²SCAN at 420 eV, in 144 sites with one mean-value k-point. The search then went on from its low forms and hops in 432 sites with the Γ point. In all it took 521 relaxations and 490 bands in r²SCAN. r²SCAN's barrier is from single points on the deciding structures, at 520 eV with one mean-value k-point. Those runs were made earlier, and aren't among the times below.", "known_error": "It missed 5 measured barriers in oxides by 0.42 eV on average (at worst 1.16 too low).", "barrier_eV": 1.21}, {"method": "HSE06", "program": "dft", "how": "r²SCAN's value, plus the change from r²SCAN to HSE06 in self-consistent single points, in 144 sites at 520 eV with one mean-value k-point.", "known_error": "It missed 5 measured barriers in oxides by 0.44 eV on average (at worst 1.17 too low).", "barrier_eV": 1.12}, {"method": "RPA+ on r²SCAN's orbitals", "program": "dft", "how": "r²SCAN's value, plus the change from r²SCAN to exact exchange with random-phase correlation and a local short-range correction, evaluated once on r²SCAN's orbitals. That is for the whole cell of 144 sites at 500 eV, without the cores' correlation, at the one k-point (½, ½, 0).", "known_error": "It missed 5 measured barriers in oxides by 0.47 eV on average (at worst 1.16 too low). Another k-point moved its change by up to 0.24 eV in a test with a small gap, and by 0.03 or less in four others.", "barrier_eV": 1.07, "each_run_with_its_scf": ["27.6 minutes on 32 vCPUs, with 28 GiB", "24.7 minutes on 32 vCPUs, with 28 GiB"]}, {"method": "RPA+ on HSE06's orbitals", "program": "dft", "how": "HSE06's value, plus the change from HSE06 to exact exchange with random-phase correlation and a local short-range correction, evaluated once on HSE06's orbitals. That is for the whole cell of 144 sites at 500 eV, without the cores' correlation, at the one k-point (½, ½, 0).", "known_error": "It missed 5 measured barriers in oxides by 0.47 eV on average (at worst 1.16 too low). Other k-points moved its change by up to 0.05 eV in five hops in Si and Ge.", "barrier_eV": 1.06, "each_run_with_its_scf": ["34.5 minutes on 32 vCPUs, with 38 GiB", "34.4 minutes on 32 vCPUs, with 38 GiB"]}, {"method": "CCSD(T) embedded in RPA+", "program": "dft", "how": "The value in RPA+ on HSE06's orbitals, plus the change when coupled cluster with singles, doubles and perturbative triples replaces it for a region around the defect, in the same cell and at the same k-point. It keeps about 8 to 11 virtual natural orbitals for each occupied one, with an MP2 correction for more. The rest of the crystal stays in RPA+.", "known_error": "It missed 5 measured barriers in oxides by 0.46 eV on average (at worst 1.13 too low). A larger region or more virtual orbitals moved it by up to 0.03 eV in five simple closed-shell hops.", "why_null": "It wasn't run, since a region of whole shells, with all the nearest neighbours of the atoms that change, would have over about 33 occupied orbitals, the limit that was set for these machines' memory.", "barrier_eV": null}], "structures": {"about": "r²SCAN's places in the smaller cell, in Å, of the atoms near the change, at the minimum and then at the saddle, where like atoms are paired by nearness. The saddle needn't lie beside the minimum, so the arrows needn't show a single hop, and an atom's periodic image may be nearer to the guest than the place that is shown.", "unit_cell_ang": [[2.69, 0.0, 0.0], [-1.345, 2.33, 0.0], [0.0, 0.0, 4.37]], "supercell_ang": [[0.0, 9.319, 0.0], [-8.071, -4.66, 0.0], [0.0, 0.0, 13.109]], "atoms": ["Ti 0.00 0.00 0.00 → 0.85 -0.55 0.83", "Be 0.00 1.53 1.65 → 0.04 1.10 -0.64", "O -1.64 0.95 -0.26 → -1.37 0.83 -0.17", "O 1.64 0.95 -0.26 → 1.55 0.97 -0.31", "O 1.29 2.30 2.05 → 1.35 2.34 2.06", "O -1.29 2.30 2.05 → -1.37 2.34 2.07", "O 0.00 0.06 2.19 → -0.04 0.02 2.42", "O 0.00 0.01 -2.18 → 0.03 0.10 -2.18", "O 0.00 -1.87 -0.19 → -0.01 -1.90 -0.26", "O 0.00 3.09 -0.15 → 0.01 2.95 -0.18", "Be -1.47 0.85 -1.89 → -1.49 0.79 -1.93", "Be 1.49 0.69 2.74 → 1.32 0.87 2.76", "Be -1.49 0.69 2.74 → -1.40 0.80 2.69", "Be 1.47 0.85 -1.89 → 1.54 0.84 -2.01", "Be 0.00 3.27 2.72 → -0.02 3.11 2.62", "Be 1.38 -2.42 0.41 → 1.34 -2.60 0.33", "O 1.35 -2.32 2.06 → 1.29 -2.33 2.04", "Be 1.45 2.43 0.27 → 1.48 2.43 0.45", "Be -1.46 2.43 0.27 → -1.43 2.35 0.47", "O 2.72 0.00 2.06 → 2.63 0.02 2.00", "Be 2.79 0.03 0.39 → 2.91 0.07 0.33", "O 2.65 -1.52 -0.14 → 2.64 -1.53 -0.14", "Be 0.00 3.13 -1.85 → 0.01 3.15 -1.89", "Be 0.00 -1.59 2.63 → -0.10 -1.59 2.78", "Be 0.00 -1.68 -1.86 → 0.00 -1.63 -1.81", "O -1.36 2.38 -2.36 → -1.35 2.34 -2.34", "O 1.36 2.38 -2.36 → 1.38 2.38 -2.38", "Be 2.70 -1.56 2.60 → 2.69 -1.57 2.62", "Be -1.38 -2.42 0.41 → -1.35 -2.42 0.40", "Be -2.80 0.03 0.39 → -2.66 -0.01 0.42", "O -2.66 -1.52 -0.14 → -2.64 -1.55 -0.14", "O 0.00 3.12 4.27 → -0.01 3.11 4.25", "O 1.37 0.78 4.30 → 1.37 0.81 4.33", "O -1.37 0.78 4.30 → -1.39 0.80 4.32", "O -1.35 -2.32 2.06 → -1.35 -2.34 2.07", "O -2.72 0.00 2.06 → -2.69 0.01 2.06", "O 0.00 4.69 2.06 → -0.01 4.64 2.03"]}, "run_times": ["r²SCAN single point, in the DFT code, 2 runs (145 atoms): 16 s each on 16 vCPUs (AMD EPYC).", "HSE06 single point, in the DFT code, 2 runs (145 atoms): 90 to 112 s each on 16 vCPUs (AMD EPYC).", "RPA+ single point on r²SCAN's orbitals, in the DFT code, 2 runs (145 atoms): 1,486 to 1,657 s each on 32 vCPUs (AMD EPYC).", "RPA+ single point on HSE06's orbitals, in the DFT code, 2 runs (145 atoms): 2,063 to 2,075 s each on 32 vCPUs (AMD EPYC)."]}